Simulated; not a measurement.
{"material": "amorphous Si₀.₉Hf₀.₁O₂ on Ge", "family": "amorphous insulators on silicon, germanium and other cubic channels", "design": {"channel": "Ge", "host": "Si", "guest": "Hf", "share": 0.1, "nitrogen": 0}, "what": "one periodic stack of amorphous Si₀.₉Hf₀.₁O₂ and Ge(001), with two interfaces", "formula": "Hf5Ge88O110Si42", "method": "A stack is periodic, with two abrupt interfaces on Ge(001), and has no native oxide, interlayer, hydrogen or fixed charge. The insulator has just enough extra anions to take the electrons of the faces' cut bonds. The insulator was melted and quenched between the faces by the learned potential PET-MAD, with every mass set to 25 u, under restraints that keep the channel whole, its back bonds free of anions, the anions apart and the film unpolarised. Then r²SCAN relaxed it for up to about eight steps at one k-point, with the channel's inner planes held, and lined up the two sides by the potentials at their atoms. The insulator's edges are medians over 6 cells of the glass alone, which PET-MAD quenched and r²SCAN relaxed. They are from PBE0 with 1/ε∞ of exact exchange, in one snapshot of PET-MAD's zero-point and 300 K vibrations. The channel's edges are HSE06's at r²SCAN's lattice, with the valence edge raised as spin–orbit coupling raises r²SCAN's. The code is our DFT code, but for the channel's lattice and spin–orbit shift and the glass's ε∞, which are VASP's.", "check_against_measurements": {"summary": "This method failed its check, against internal photoemission from one group on 12 channels and photoemission from seven groups on silicon. Between channels, a change in the insulator's conduction edge over the channel's valence edge was 0.68 eV off (root mean square), where 0.5 was allowed and predicting no change gives 0.70. A change of insulator was 0.69 eV off for electrons, against 0.64, and 0.87 for holes, against 0.92. Without silica, both were about twice as far off as predicting no change. Against internal photoemission, the conduction edges of insulators other than silica lay 0.5 eV too low on silicon, on average, and 0.5 eV too high on germanium. Barriers for holes were 0.7 eV too high on average, and Al₂O₃'s and HfO₂'s on silicon 0.9 to 2.3 eV too high. Nine of the alloy channels weren't compared, SiGe among them. The channel's gap, which the barrier for electrons subtracts, is unchecked, as are the density, the permittivity and the bonds.", "properties": {}}, "caveats": ["The potential feels no long-range field, and it sets where the ions near the interface end up, and so the interface's dipole. Melting eight pairs again in r²SCAN moved their mean barriers by up to 0.7 eV, and the standard errors leave that out.", "A stack has a gap if r²SCAN gives it over 0.3 eV at its one k-point. The others are averaged in, and the mean is unsound if they are the majority.", "By our own rule, a cell is partly crystallised if its cations' strongest Bragg peak is over half a perfect crystal's. Glassy ones have 0.15 to 0.4 of it, and some lie between.", "The hybrid's gaps of these glasses can miss those of real films by about 2 eV either way. Silica's is 9.9 eV against a measured 8.9 (Afanas'ev and Stesmans, 2000)."], "this_stack": {"electron_barrier_ev": 5.245, "hole_barrier_ev": 3.269, "r2scan_gap_at_one_k_point_ev": 0.034}, "mean_of_all_stacks": {"electron_barrier_ev": 4.403, "hole_barrier_ev": 4.111, "percent_with_a_gap": 80.0}, "partly_crystallised": false, "strongest_bragg_peak_of_the_cations": 0.132, "mean_atom_of_the_channel_faces": {"bonds_to_insulator_anions": 1.875, "bonds_to_insulator_cations": 0.0, "bonds_along_the_face": 0.25, "share_with_under_four_bonds": 0.0}, "largest_force_left_ev_angstrom": 1.243, "quench_ps": 13.8, "structure_from_learned_potential": {"lattice_angstrom": [[11.361, 0.0, 0.0], [0.0, 11.361, 0.0], [0.0, 0.0, 33.212]], "sites_fractional": [["Ge", 0.0315, 0.0343, 0.4234], ["Ge", 0.2499, 0.2403, 0.4336], ["Ge", 0.0559, 0.5386, 0.4292], ["Ge", 0.2229, 0.714, 0.4249], ["Ge", 0.5404, 0.0376, 0.433], ["Ge", 0.7483, 0.2555, 0.4369], ["Ge", 0.5308, 0.5295, 0.434], ["Ge", 0.7489, 0.7454, 0.4232], ["Ge", 0.1438, 0.3801, 0.387], ["Ge", 0.3829, 0.1274, 0.389], ["Ge", 0.1343, 0.8785, 0.385], ["Ge", 0.3806, 0.6204, 0.3862], ["Ge", 0.6294, 0.3795, 0.3899], ["Ge", 0.8786, 0.1427, 0.3873], ["Ge", 0.635, 0.8922, 0.386], ["Ge", 0.8928, 0.6255, 0.3863], ["Ge", 0.0063, 0.2613, 0.3441], ["Ge", 0.2606, 0.0033, 0.3432], ["Ge", 0.0048, 0.7562, 0.3421], ["Ge", 0.2575, 0.5019, 0.3415], ["Ge", 0.5027, 0.2549, 0.3452], ["Ge", 0.7589, 0.0111, 0.343], ["Ge", 0.5042, 0.7579, 0.345], ["Ge", 0.756, 0.5011, 0.3449], ["Ge", 0.125, 0.125, 0.2993], ["Ge", 0.375, 0.375, 0.2993], ["Ge", 0.125, 0.625, 0.2993], ["Ge", 0.375, 0.875, 0.2993], ["Ge", 0.625, 0.125, 0.2993], ["Ge", 0.875, 0.375, 0.2993], ["Ge", 0.625, 0.625, 0.2993], ["Ge", 0.875, 0.875, 0.2993], ["Ge", 0.0, 0.0, 0.2565], ["Ge", 0.25, 0.25, 0.2565], ["Ge", 0.0, 0.5, 0.2565], ["Ge", 0.25, 0.75, 0.2565], ["Ge", 0.5, 0.0, 0.2565], ["Ge", 0.75, 0.25, 0.2565], ["Ge", 0.5, 0.5, 0.2565], ["Ge", 0.75, 0.75, 0.2565], ["Ge", 0.125, 0.375, 0.2138], ["Ge", 0.375, 0.125, 0.2138], ["Ge", 0.125, 0.875, 0.2138], ["Ge", 0.375, 0.625, 0.2138], ["Ge", 0.625, 0.375, 0.2138], ["Ge", 0.875, 0.125, 0.2138], ["Ge", 0.625, 0.875, 0.2138], ["Ge", 0.875, 0.625, 0.2138], ["Ge", 0.0, 0.25, 0.171], ["Ge", 0.25, 0.0, 0.171], ["Ge", 0.0, 0.75, 0.171], ["Ge", 0.25, 0.5, 0.171], ["Ge", 0.5, 0.25, 0.171], ["Ge", 0.75, 0.0, 0.171], ["Ge", 0.5, 0.75, 0.171], ["Ge", 0.75, 0.5, 0.171], ["Ge", 0.125, 0.125, 0.1283], ["Ge", 0.375, 0.375, 0.1283], ["Ge", 0.125, 0.625, 0.1283], ["Ge", 0.375, 0.875, 0.1283], ["Ge", 0.625, 0.125, 0.1283], ["Ge", 0.875, 0.375, 0.1283], ["Ge", 0.625, 0.625, 0.1283], ["Ge", 0.875, 0.875, 0.1283], ["Ge", 0.0038, 0.9972, 0.0828], ["Ge", 0.2514, 0.2466, 0.0852], ["Ge", 0.9979, 0.5038, 0.0865], ["Ge", 0.2501, 0.7493, 0.0849], ["Ge", 0.4989, 0.0004, 0.0893], ["Ge", 0.7544, 0.2458, 0.0855], ["Ge", 0.5011, 0.5002, 0.0844], ["Ge", 0.7501, 0.7493, 0.0844], ["Ge", 0.1254, 0.3774, 0.0469], ["Ge", 0.3755, 0.1132, 0.045], ["Ge", 0.1328, 0.8747, 0.0386], ["Ge", 0.379, 0.6282, 0.0417], ["Ge", 0.6255, 0.3683, 0.0446], ["Ge", 0.8766, 0.121, 0.0408], ["Ge", 0.6171, 0.8773, 0.0471], ["Ge", 0.8759, 0.6256, 0.0412], ["Ge", 0.9855, 0.2761, 0.0038], ["Ge", 0.3007, 0.9596, 0.9985], ["Ge", 0.0299, 0.7204, 0.9988], ["Ge", 0.2411, 0.506, 0.0031], ["Ge", 0.5222, 0.2165, 0.0052], ["Ge", 0.7265, 0.0079, 0.003], ["Ge", 0.4588, 0.8001, 0.0045], ["Ge", 0.7633, 0.4771, 0.0031], ["O", 0.8756, 0.4215, 0.6282], ["O", 0.921, 0.4276, 0.7069], ["O", 0.0793, 0.9457, 0.5485], ["O", 0.0974, 0.3985, 0.5962], ["Si", 0.0858, 0.0663, 0.7053], ["Si", 0.2759, 0.9462, 0.9036], ["O", 0.2892, 0.0108, 0.9489], ["O", 0.1271, 0.0225, 0.7493], ["Hf", 0.1709, 0.0771, 0.8147], ["O", 0.387, 0.4057, 0.5331], ["O", 0.5295, 0.5761, 0.563], ["O", 0.9927, 0.7536, 0.9492], ["O", 0.8158, 0.8653, 0.8279], ["O", 0.2287, 0.6781, 0.8158], ["O", 0.0627, 0.9659, 0.6722], ["Si", 0.3611, 0.2613, 0.5239], ["O", 0.5254, 0.6633, 0.8933], ["O", 0.7084, 0.4884, 0.6836], ["Si", 0.8345, 0.399, 0.8789], ["O", 0.9715, 0.1565, 0.52], ["O", 0.7824, 0.9095, 0.9685], ["O", 0.3502, 0.2323, 0.5748], ["Si", 0.1923, 0.4401, 0.631], ["Si", 0.0643, 0.7618, 0.9063], ["O", 0.2998, 0.9115, 0.6849], ["Si", 0.9577, 0.8689, 0.8321], ["O", 0.4729, 0.794, 0.5603], ["Si", 0.955, 0.3665, 0.5909], ["O", 0.248, 0.0394, 0.869], ["O", 0.8884, 0.823, 0.6825], ["Si", 0.8086, 0.72, 0.5128], ["O", 0.8028, 0.1694, 0.7531], ["O", 0.2585, 0.2536, 0.9172], ["O", 0.1193, 0.485, 0.824], ["O", 0.1387, 0.6144, 0.9883], ["O", 0.7703, 0.6982, 0.9124], ["O", 0.6996, 0.2806, 0.8115], ["O", 0.6827, 0.7291, 0.534], ["O", 0.1102, 0.1665, 0.444], ["O", 0.4569, 0.3946, 0.9044], ["O", 0.4748, 0.4879, 0.6874], ["O", 0.9209, 0.2276, 0.5914], ["Si", 0.7763, 0.8906, 0.7006], ["O", 0.1422, 0.352, 0.7222], ["Si", 0.3862, 0.9038, 0.5657], ["O", 0.7813, 0.2642, 0.6802], ["O", 0.8073, 0.3526, 0.475], ["O", 0.5865, 0.6315, 0.7379], ["O", 0.6301, 0.6479, 0.4292], ["O", 0.693, 0.5294, 0.9601], ["O", 0.1931, 0.1442, 0.6886], ["O", 0.0758, 0.2524, 0.9628], ["Si", 0.4158, 0.1598, 0.7498], ["O", 0.3078, 0.8968, 0.6065], ["O", 0.6196, 0.8065, 0.7932], ["Hf", 0.7819, 0.8732, 0.9091], ["O", 0.9584, 0.8231, 0.8799], ["O", 0.3046, 0.5328, 0.6274], ["O", 0.3211, 0.1031, 0.7818], ["Si", 0.8942, 0.1488, 0.8797], ["O", 0.2889, 0.6218, 0.6994], ["O", 0.5215, 0.7831, 0.9578], ["O", 0.867, 0.0044, 0.5703], ["O", 0.0985, 0.7376, 0.6711], ["O", 0.8829, 0.4908, 0.9143], ["O", 0.5004, 0.2069, 0.5174], ["Si", 0.1618, 0.6768, 0.7089], ["Si", 0.6109, 0.2376, 0.5481], ["O", 0.0815, 0.5797, 0.7327], ["O", 0.3059, 0.9065, 0.5257], ["Si", 0.0098, 0.842, 0.658], ["O", 0.3896, 0.8628, 0.8972], ["O", 0.5256, 0.21, 0.7734], ["O", 0.0333, 0.1523, 0.8948], ["Si", 0.1645, 0.7815, 0.7923], ["Si", 0.5822, 0.7076, 0.5671], ["O", 0.6886, 0.0362, 0.8026], ["O", 0.101, 0.4981, 0.6629], ["O", 0.1072, 0.6445, 0.8844], ["Si", 0.1903, 0.5834, 0.8492], ["O", 0.5704, 0.2033, 0.5941], ["O", 0.7057, 0.4769, 0.8786], ["Si", 0.8889, 0.4502, 0.5001], ["Si", 0.7644, 0.1586, 0.7994], ["O", 0.0257, 0.7748, 0.8044], ["O", 0.3175, 0.7677, 0.4635], ["O", 0.4601, 0.0235, 0.5686], ["O", 0.6169, 0.8842, 0.8958], ["O", 0.244, 0.1769, 0.516], ["O", 0.9158, 0.3937, 0.839], ["O", 0.4872, 0.6295, 0.8107], ["Hf", 0.3218, 0.9314, 0.744], ["O", 0.7737, 0.0301, 0.6887], ["O", 0.9841, 0.8377, 0.6107], ["O", 0.6514, 0.1364, 0.4528], ["Si", 0.5718, 0.7873, 0.6502], ["Si", 0.3713, 0.9562, 0.6464], ["O", 0.8301, 0.5807, 0.5024], ["O", 0.4498, 0.0421, 0.7261], ["O", 0.5038, 0.3951, 0.8205], ["Si", 0.5828, 0.3312, 0.7885], ["Si", 0.9597, 0.8939, 0.5667], ["O", 0.6643, 0.8135, 0.6863], ["O", 0.7903, 0.89, 0.7494], ["Si", 0.2396, 0.2744, 0.6969], ["O", 0.2344, 0.9007, 0.8022], ["O", 0.6134, 0.4068, 0.7486], ["Si", 0.3845, 0.5811, 0.6659], ["O", 0.3418, 0.3062, 0.4683], ["Si", 0.8737, 0.1412, 0.5546], ["O", 0.9992, 0.9696, 0.4681], ["Si", 0.7564, 0.5614, 0.9166], ["Si", 0.3618, 0.343, 0.9337], ["Si", 0.8294, 0.1526, 0.7058], ["O", 0.3057, 0.5343, 0.8695], ["O", 0.5319, 0.5193, 0.4857], ["O", 0.1097, 0.2467, 0.821], ["O", 0.2575, 0.3315, 0.6532], ["O", 0.7401, 0.1799, 0.5408], ["Si", 0.0585, 0.4594, 0.7075], ["O", 0.8692, 0.3698, 0.99], ["O", 0.8285, 0.2673, 0.8976], ["Si", 0.8189, 0.4013, 0.6733], ["O", 0.0841, 0.3699, 0.8895], ["Hf", 0.4757, 0.5228, 0.8596], ["O", 0.2928, 0.449, 0.9586], ["O", 0.8024, 0.7904, 0.47], ["O", 0.5076, 0.9114, 0.6447], ["O", 0.2389, 0.989, 0.4586], ["Hf", 0.116, 0.0616, 0.5061], ["O", 0.0235, 0.9905, 0.8295], ["O", 0.3887, 0.0982, 0.639], ["O", 0.428, 0.2656, 0.9687], ["Si", 0.1155, 0.2544, 0.9153], ["O", 0.8707, 0.1518, 0.8317], ["O", 0.0121, 0.4691, 0.4748], ["O", 0.4236, 0.7963, 0.7558], ["O", 0.3577, 0.2663, 0.7238], ["Si", 0.5114, 0.7954, 0.9079], ["O", 0.4673, 0.6923, 0.6565], ["O", 0.9163, 0.4151, 0.5464], ["Si", 0.5252, 0.7117, 0.774], ["Si", 0.5952, 0.5058, 0.7143], ["O", 0.6407, 0.7379, 0.6108], ["O", 0.6243, 0.1146, 0.9841], ["Si", 0.7216, 0.901, 0.7917], ["O", 0.6224, 0.3805, 0.5433], ["O", 0.4722, 0.9497, 0.4703], ["Si", 0.5137, 0.4684, 0.5314], ["O", 0.1678, 0.855, 0.9121], ["O", 0.9709, 0.1498, 0.7044], ["O", 0.1807, 0.7778, 0.7435], ["Si", 0.4394, 0.1426, 0.5956], ["Si", 0.3356, 0.9054, 0.478], ["O", 0.8364, 0.0348, 0.8988], ["Si", 0.059, 0.3668, 0.8404], ["O", 0.9069, 0.7834, 0.5402]]}, "structure_after_r2scan": {"lattice_angstrom": [[11.361, 0.0, 0.0], [0.0, 11.361, 0.0], [0.0, 0.0, 33.212]], "sites_fractional": [["Ge", 0.0236, 0.0306, 0.4219], ["Ge", 0.2444, 0.1928, 0.4446], ["Ge", 0.0497, 0.5413, 0.4323], ["Ge", 0.2119, 0.7232, 0.4258], ["Ge", 0.5361, 0.0429, 0.4314], ["Ge", 0.739, 0.2615, 0.4347], ["Ge", 0.5179, 0.5322, 0.4307], ["Ge", 0.7406, 0.7445, 0.4219], ["Ge", 0.1318, 0.3813, 0.3863], ["Ge", 0.3788, 0.1364, 0.3852], ["Ge", 0.1276, 0.8798, 0.3821], ["Ge", 0.3686, 0.6272, 0.3858], ["Ge", 0.622, 0.3832, 0.3879], ["Ge", 0.8695, 0.1404, 0.3874], ["Ge", 0.6272, 0.8924, 0.3843], ["Ge", 0.8895, 0.6245, 0.3855], ["Ge", 0.0014, 0.2572, 0.344], ["Ge", 0.258, 0.0038, 0.3423], ["Ge", 0.0019, 0.7533, 0.3411], ["Ge", 0.2535, 0.4997, 0.3419], ["Ge", 0.5039, 0.2574, 0.3428], ["Ge", 0.7546, 0.0098, 0.3424], ["Ge", 0.499, 0.7558, 0.3446], ["Ge", 0.7537, 0.5017, 0.3444], ["Ge", 0.125, 0.125, 0.2993], ["Ge", 0.375, 0.375, 0.2993], ["Ge", 0.125, 0.625, 0.2993], ["Ge", 0.375, 0.875, 0.2993], ["Ge", 0.625, 0.125, 0.2993], ["Ge", 0.875, 0.375, 0.2993], ["Ge", 0.625, 0.625, 0.2993], ["Ge", 0.875, 0.875, 0.2993], ["Ge", 0.0, 0.0, 0.2565], ["Ge", 0.25, 0.25, 0.2565], ["Ge", 0.0, 0.5, 0.2565], ["Ge", 0.25, 0.75, 0.2565], ["Ge", 0.5, 0.0, 0.2565], ["Ge", 0.75, 0.25, 0.2565], ["Ge", 0.5, 0.5, 0.2565], ["Ge", 0.75, 0.75, 0.2565], ["Ge", 0.125, 0.375, 0.2138], ["Ge", 0.375, 0.125, 0.2138], ["Ge", 0.125, 0.875, 0.2138], ["Ge", 0.375, 0.625, 0.2138], ["Ge", 0.625, 0.375, 0.2138], ["Ge", 0.875, 0.125, 0.2138], ["Ge", 0.625, 0.875, 0.2138], ["Ge", 0.875, 0.625, 0.2138], ["Ge", 0.0, 0.25, 0.171], ["Ge", 0.25, 0.0, 0.171], ["Ge", 0.0, 0.75, 0.171], ["Ge", 0.25, 0.5, 0.171], ["Ge", 0.5, 0.25, 0.171], ["Ge", 0.75, 0.0, 0.171], ["Ge", 0.5, 0.75, 0.171], ["Ge", 0.75, 0.5, 0.171], ["Ge", 0.125, 0.125, 0.1283], ["Ge", 0.375, 0.375, 0.1283], ["Ge", 0.125, 0.625, 0.1283], ["Ge", 0.375, 0.875, 0.1283], ["Ge", 0.625, 0.125, 0.1283], ["Ge", 0.875, 0.375, 0.1283], ["Ge", 0.625, 0.625, 0.1283], ["Ge", 0.875, 0.875, 0.1283], ["Ge", 0.0014, 0.9977, 0.0828], ["Ge", 0.2493, 0.2481, 0.0849], ["Ge", 0.9959, 0.5039, 0.0862], ["Ge", 0.2475, 0.7492, 0.0848], ["Ge", 0.4962, 0.0023, 0.0883], ["Ge", 0.75, 0.2481, 0.0847], ["Ge", 0.4991, 0.5005, 0.0842], ["Ge", 0.7488, 0.7499, 0.0842], ["Ge", 0.1198, 0.3756, 0.0457], ["Ge", 0.3695, 0.1141, 0.0429], ["Ge", 0.1255, 0.8697, 0.0378], ["Ge", 0.3749, 0.6273, 0.0412], ["Ge", 0.6164, 0.3658, 0.0419], ["Ge", 0.8722, 0.1211, 0.0404], ["Ge", 0.6121, 0.8741, 0.0459], ["Ge", 0.8714, 0.6226, 0.0401], ["Ge", 0.9765, 0.2768, 0.0023], ["Ge", 0.2898, 0.9571, 0.9985], ["Ge", 0.0262, 0.7122, 0.9966], ["Ge", 0.2358, 0.5051, 0.0028], ["Ge", 0.5138, 0.2124, 0.0004], ["Ge", 0.7214, 0.0075, 0.0033], ["Ge", 0.4501, 0.8001, 0.0035], ["Ge", 0.7571, 0.4749, 0.0017], ["O", 0.8417, 0.4219, 0.6272], ["O", 0.8848, 0.4297, 0.7058], ["O", 0.0425, 0.9464, 0.5536], ["O", 0.066, 0.4018, 0.5944], ["Si", 0.0487, 0.0655, 0.7046], ["Si", 0.2524, 0.941, 0.9033], ["O", 0.264, 0.0029, 0.9488], ["O", 0.1005, 0.0194, 0.7468], ["Hf", 0.1437, 0.0723, 0.8153], ["O", 0.3607, 0.4102, 0.5278], ["O", 0.4908, 0.5876, 0.5583], ["O", 0.9752, 0.7423, 0.9477], ["O", 0.7866, 0.8618, 0.8261], ["O", 0.2001, 0.6737, 0.8118], ["O", 0.0201, 0.9661, 0.6714], ["Si", 0.3426, 0.2669, 0.5178], ["O", 0.5016, 0.6671, 0.8878], ["O", 0.673, 0.488, 0.6808], ["Si", 0.8142, 0.3979, 0.8766], ["O", 0.939, 0.1498, 0.5201], ["O", 0.7714, 0.9079, 0.9677], ["O", 0.3128, 0.2247, 0.5658], ["Si", 0.1584, 0.4428, 0.6302], ["Si", 0.0402, 0.7562, 0.904], ["O", 0.2584, 0.9179, 0.6813], ["Si", 0.9283, 0.8663, 0.8307], ["O", 0.4287, 0.8032, 0.5499], ["Si", 0.9242, 0.3706, 0.5908], ["O", 0.2217, 0.0341, 0.8688], ["O", 0.8502, 0.8181, 0.685], ["Si", 0.7755, 0.7255, 0.5119], ["O", 0.7535, 0.1668, 0.7518], ["O", 0.2389, 0.2499, 0.9141], ["O", 0.0994, 0.4779, 0.8206], ["O", 0.1368, 0.6103, 0.9827], ["O", 0.7468, 0.6964, 0.9096], ["O", 0.6623, 0.279, 0.8109], ["O", 0.643, 0.7366, 0.528], ["O", 0.09, 0.1743, 0.4351], ["O", 0.4345, 0.3917, 0.9008], ["O", 0.4413, 0.4902, 0.6855], ["O", 0.8948, 0.23, 0.5905], ["Si", 0.7362, 0.8904, 0.6999], ["O", 0.1048, 0.3523, 0.7201], ["Si", 0.3531, 0.9177, 0.5618], ["O", 0.7489, 0.2626, 0.6785], ["O", 0.79, 0.3607, 0.4727], ["O", 0.5553, 0.6324, 0.7358], ["O", 0.6251, 0.6426, 0.4238], ["O", 0.6833, 0.5268, 0.959], ["O", 0.149, 0.1469, 0.6846], ["O", 0.0583, 0.2443, 0.9598], ["Si", 0.3799, 0.1596, 0.7474], ["O", 0.2712, 0.9083, 0.6012], ["O", 0.5837, 0.8035, 0.794], ["Hf", 0.7614, 0.8718, 0.909], ["O", 0.9341, 0.8226, 0.8787], ["O", 0.2706, 0.5342, 0.6255], ["O", 0.2896, 0.1004, 0.78], ["Si", 0.8693, 0.147, 0.877], ["O", 0.2549, 0.6235, 0.697], ["O", 0.4999, 0.7709, 0.9555], ["O", 0.8283, 0.0075, 0.5711], ["O", 0.0622, 0.7368, 0.6699], ["O", 0.867, 0.4913, 0.9104], ["O", 0.4806, 0.2111, 0.5143], ["Si", 0.1278, 0.677, 0.7075], ["Si", 0.5829, 0.2481, 0.5473], ["O", 0.0477, 0.5805, 0.7314], ["O", 0.274, 0.9458, 0.5204], ["Si", 0.9692, 0.8397, 0.6599], ["O", 0.3691, 0.8635, 0.8959], ["O", 0.4909, 0.2116, 0.77], ["O", 0.0102, 0.1499, 0.891], ["Si", 0.1342, 0.7795, 0.7905], ["Si", 0.5403, 0.7207, 0.5611], ["O", 0.6519, 0.0335, 0.8043], ["O", 0.0645, 0.4987, 0.6614], ["O", 0.0762, 0.6408, 0.8796], ["Si", 0.1637, 0.5804, 0.846], ["O", 0.5317, 0.2189, 0.5922], ["O", 0.6852, 0.4747, 0.8772], ["Si", 0.8647, 0.4585, 0.5001], ["Si", 0.727, 0.1561, 0.7992], ["O", 0.9957, 0.7727, 0.8026], ["O", 0.3009, 0.7933, 0.4626], ["O", 0.4383, 0.0288, 0.5669], ["O", 0.5963, 0.8852, 0.8957], ["O", 0.2175, 0.1864, 0.5026], ["O", 0.8935, 0.391, 0.8361], ["O", 0.4519, 0.6247, 0.8068], ["Hf", 0.2861, 0.9325, 0.7411], ["O", 0.7382, 0.0287, 0.6864], ["O", 0.9374, 0.8345, 0.6128], ["O", 0.6447, 0.1415, 0.4503], ["Si", 0.5316, 0.794, 0.6466], ["Si", 0.3301, 0.9644, 0.6434], ["O", 0.8022, 0.5874, 0.5009], ["O", 0.412, 0.0441, 0.722], ["O", 0.4683, 0.4006, 0.816], ["Si", 0.5502, 0.3306, 0.7858], ["Si", 0.9183, 0.8947, 0.57], ["O", 0.6262, 0.816, 0.682], ["O", 0.7441, 0.8913, 0.7484], ["Si", 0.2008, 0.2738, 0.6949], ["O", 0.2051, 0.898, 0.8005], ["O", 0.583, 0.4072, 0.7463], ["Si", 0.3509, 0.5826, 0.664], ["O", 0.3439, 0.2984, 0.4623], ["Si", 0.8402, 0.1437, 0.556], ["O", 0.0182, 0.9655, 0.4692], ["Si", 0.7401, 0.5594, 0.9146], ["Si", 0.3485, 0.329, 0.9314], ["Si", 0.791, 0.1504, 0.7056], ["O", 0.2796, 0.5382, 0.8681], ["O", 0.5099, 0.5266, 0.4823], ["O", 0.0836, 0.2418, 0.8181], ["O", 0.2226, 0.3327, 0.6514], ["O", 0.7114, 0.1887, 0.5408], ["Si", 0.0224, 0.4608, 0.7064], ["O", 0.8646, 0.3723, 0.9862], ["O", 0.8069, 0.2664, 0.8953], ["Si", 0.7842, 0.4004, 0.6724], ["O", 0.0634, 0.3656, 0.8867], ["Hf", 0.4477, 0.5222, 0.8589], ["O", 0.2942, 0.428, 0.9628], ["O", 0.7829, 0.7962, 0.4689], ["O", 0.4648, 0.9167, 0.642], ["O", 0.2555, 0.0206, 0.4468], ["Hf", 0.0841, 0.0604, 0.5134], ["O", 0.993, 0.9885, 0.8269], ["O", 0.3476, 0.1061, 0.6343], ["O", 0.4286, 0.2378, 0.9583], ["Si", 0.0952, 0.2496, 0.9124], ["O", 0.8395, 0.1508, 0.829], ["O", 0.9913, 0.4782, 0.4764], ["O", 0.3928, 0.7972, 0.7521], ["O", 0.3185, 0.2641, 0.7216], ["Si", 0.4905, 0.7959, 0.9064], ["O", 0.433, 0.6928, 0.6522], ["O", 0.8859, 0.4188, 0.5459], ["Si", 0.4921, 0.7131, 0.7715], ["Si", 0.5622, 0.5062, 0.7122], ["O", 0.5952, 0.7567, 0.6043], ["O", 0.6231, 0.1138, 0.9826], ["Si", 0.6858, 0.8992, 0.7926], ["O", 0.5945, 0.3904, 0.5407], ["O", 0.468, 0.9609, 0.4705], ["Si", 0.4859, 0.4769, 0.5281], ["O", 0.1473, 0.8451, 0.9095], ["O", 0.9322, 0.1461, 0.7074], ["O", 0.1489, 0.7787, 0.7414], ["Si", 0.4051, 0.1494, 0.5921], ["Si", 0.3281, 0.9292, 0.4749], ["O", 0.8128, 0.0328, 0.8963], ["Si", 0.0361, 0.3623, 0.8378], ["O", 0.868, 0.7887, 0.5412]]}, "definitions": "The barrier for holes is the channel's valence edge less the insulator's, and that for electrons is the insulator's conduction edge less the channel's. By our own rule, the glass's valence edge passes over one filled level for every 20 anions, which in oxides usually puts it 0.2 to 0.7 eV under the highest, and with nitrogen can put it further. Its conduction edge passes over up to as many empty levels that are spread over fewer than ten atoms.", "run_times": ["r²SCAN and HSE06 on the channel's crystal in our DFT code (8 atoms): 44 s on 16 vCPUs (Intel Xeon).", "melt, quench and vibrations of the glass with PET-MAD, 6 runs (114 atoms): 2,569 to 2,647 s each on 4 vCPUs (AMD EPYC).", "r²SCAN relaxation of the glass in our DFT code, 6 runs (114 atoms): 123 to 323 s each on 16 vCPUs (AMD EPYC, Intel Xeon).", "levels of the glass in our DFT code, once with HSE06 and twice with dielectric-dependent PBE0, 6 runs (114 atoms): 223 to 369 s each on 16 vCPUs (AMD EPYC, Intel Xeon).", "melt and quench of the insulator on the channel with PET-MAD, 10 runs (245 atoms): 665 to 1,480 s each on 16 vCPUs (AMD EPYC, Intel Xeon).", "r²SCAN relaxation of the stack in our DFT code, 10 runs (245 atoms): 317 to 953 s each on 16 vCPUs (AMD EPYC, Intel Xeon)."]}